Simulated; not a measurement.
{"material": "amorphous SiO₂/largely crystalline HfO₂ with an oxide layer of 50% Ba and 50% In, at 3.6×10¹⁴ cations/cm²", "family": "thinner and thicker dipole layers between amorphous silica and largely crystalline hafnia", "design": {"dopant": "Ba", "codopant": "In", "share": 50, "cations": 4}, "added_cations_1e14_per_cm2": {"Ba": 1.81, "In": 1.81}, "method": "Learned potentials made this structure. NEP89 quenched the two films, and PET-MAD relaxed them, and then, with every mass set to 25 u, melted the middle of the stack at 5000 K, held it at 3200 K for 4.5 ps, cooled it to 1400 K in 9 ps and then to 100 K, and relaxed it. r²SCAN at 500 eV (PAW, Γ point, dipole correction) then relaxed it for up to 12 steps, towards 0.12 eV/Å. Atoms tagged 0 stayed where the potentials put them, and those tagged 2 moved as one body. The undoped stacks' and crystalline oxides' values were calculated beforehand in the DFT code, with the same PAW files. A threshold shift is the vacuum step of a blank, which is the same stack with a layer of HfO₂, less this stack's. The blank's layer has as many cations as this one. What HSE06 adds to the blank is taken from a blank with eight. No cell was tested for whether bonds still join the silica to the hafnia.", "check_against_measurements": "At this dose the method failed its check. With La, Al and Y, mean shifts from the blank were 0.165 V off, where predicting no shift gives 0.166, though the three came out in the measured order. From the stack with no layer, which wasn't the check's zero, they were 0.05 V off. The measured values were interpolated or scaled from other doses, and the other elements and quantities are unchecked at this one. No measured shift was compared for Ba. No measured shift was compared for In.", "limits": "There is no silicon channel, gate metal or fixed charge, and the layer was put at the interface by hand. The potentials have no explicit long-range electrostatics. PET-MAD's energies favour large dipoles more than r²SCAN's do, so it probably exaggerates differences between layers. The slab's free faces can set its gap. The melt's height is fixed by an assumed volume for each oxide, which the added thickness mostly repeats.", "note": "This is one small glass. Its step scatters from glass to glass by 0.6 to 1.2 V, depending on the layer, so only the mean of many is a prediction. A state's shares are as the DFT code divides it among the atoms, and another division would give other shares.", "zero_of_the_shifts": "The blank only adds HfO₂ to HfO₂, which should shift nothing, yet its vacuum step lies 0.21 ± 0.05 V from that of the stack with no layer, for an unknown cause. So the zero of these shifts is unsure by about that much, and those from the blank were mostly more negative than the measured ones.", "threshold_shift_of_all_cells_V": {"mean": -0.468, "standard_error": 0.082, "cells": 128, "mean_from_the_stack_with_no_layer": -0.255}, "r2SCAN": {"vacuum_step_hafnia_less_silica_eV": -0.957, "slab_gap_eV": 3.582, "highest_filled_state_shares": {"O": 0.94, "Si": 0.0, "Hf": 0.04, "Ba": 0.0, "In": 0.02}, "lowest_empty_state_shares": {"O": 0.57, "Si": 0.03, "Hf": 0.09, "Ba": 0.02, "In": 0.29}, "threshold_shift_V": -1.033, "largest_force_left_eV_per_angstrom": 0.108, "dopants": {"Ba": {"effective_coordination_number": 5.84, "oxygen_bond_angstrom": 2.829, "share_of_its_oxygens_on_Si": 0.36, "share_of_its_oxygens_on_Hf": 0.73}, "In": {"effective_coordination_number": 4.44, "oxygen_bond_angstrom": 2.087, "share_of_its_oxygens_on_Si": 0.38, "share_of_its_oxygens_on_Hf": 0.62}}, "Si_O_Si_bridges": 45, "oxygens_on_one_Si": 6, "O_O_bonds": 0}, "structure_from_the_learned_potentials": {"cell_angstrom": [10.5, 10.5, 28.0], "elements": "O O O Si O O O Si Si Si O O O O Si O O O O O O O O O O Si Si O O O Si Si O Si O O Si O O O Si Si Si O Si O O Si O O O O O O O O Si O Si O O Si Si O Si O Si Si O Si O O O Hf O O Hf O O Hf O O O Hf O O Hf Hf Hf O O Hf Hf O O O Hf Hf O O O O O O O Hf O Hf Hf Hf O O O O O O O Hf O O Hf O O Hf O Hf O O O Hf Hf O Hf O O O O O O O O Hf Hf O O Ba In O Ba O In O O", "tags": "100111011010110110000010100110101110001000001010011100100010110000110111221221111112122221112211212222122111121212221111221121111111212112222121111111111", "positions_angstrom": [[8.408, 9.93, 11.644], [8.244, 7.063, 5.177], [1.873, 1.411, 6.996], [4.026, 2.516, 13.415], [3.338, 5.824, 12.58], [2.411, 6.342, 10.179], [1.326, 9.439, 7.266], [6.68, 6.108, 10.725], [10.05, 2.698, 9.661], [7.905, 9.722, 8.473], [7.194, 2.014, 11.988], [9.821, 8.393, 6.456], [7.215, 7.505, 11.374], [2.83, 2.419, 12.362], [4.308, 3.884, 6.386], [1.219, 0.499, 11.621], [5.815, 3.122, 10.082], [9.495, 9.501, 8.802], [7.973, 9.884, 5.262], [5.726, 4.216, 5.662], [7.394, 2.097, 5.53], [3.8, 10.243, 7.491], [8.915, 0.916, 13.5], [7.485, 3.846, 7.579], [7.37, 5.908, 9.29], [7.238, 3.66, 5.966], [0.405, 1.994, 6.746], [0.989, 2.841, 10.409], [7.032, 4.822, 11.697], [1.698, 5.361, 7.733], [4.683, 9.98, 13.077], [2.68, 9.256, 8.113], [3.527, 4.099, 10.453], [2.001, 9.607, 11.313], [9.259, 1.655, 10.632], [7.784, 0.582, 7.592], [1.443, 4.853, 6.202], [3.001, 4.612, 5.691], [5.207, 3.446, 12.773], [8.394, 4.509, 5.188], [8.338, 4.94, 8.437], [3.43, 1.327, 7.386], [1.965, 6.646, 8.672], [0.536, 7.417, 8.729], [7.1, 9.115, 11.202], [4.382, 4.26, 7.99], [9.281, 4.133, 9.503], [0.031, 8.687, 7.858], [7.431, 8.528, 7.434], [2.382, 9.575, 9.711], [4.623, 1.016, 13.65], [5.954, 9.689, 12.158], [0.649, 3.451, 6.109], [0.347, 5.81, 5.399], [6.856, 9.594, 9.679], [4.195, 2.248, 6.299], [9.213, 5.822, 5.714], [9.158, 5.789, 7.341], [6.35, 3.318, 11.606], [9.852, 1.128, 5.866], [3.382, 9.658, 12.201], [1.319, 2.112, 11.851], [8.248, 0.815, 6.038], [3.086, 7.684, 8.053], [8.273, 8.459, 6.019], [10.147, 2.132, 8.141], [3.595, 5.617, 11.004], [4.381, 3.333, 9.328], [3.798, 1.894, 8.858], [8.512, 1.039, 11.938], [1.176, 8.347, 11.879], [5.07, 6.222, 10.623], [9.245, 1.038, 20.547], [5.322, 9.874, 21.248], [9.796, 5.813, 19.099], [4.048, 2.732, 22.445], [5.521, 6.195, 20.935], [3.565, 8.374, 17.401], [9.48, 7.978, 20.078], [3.057, 5.103, 18.617], [2.372, 7.747, 15.032], [1.126, 2.332, 15.618], [0.258, 4.55, 16.81], [2.941, 7.757, 22.191], [8.727, 3.849, 14.911], [1.153, 4.408, 20.752], [5.415, 2.661, 20.905], [7.875, 0.995, 22.083], [0.483, 6.404, 20.735], [1.261, 9.565, 16.296], [7.881, 2.738, 18.174], [1.597, 7.611, 16.946], [2.701, 4.41, 22.054], [3.502, 9.712, 22.64], [9.028, 3.785, 20.326], [7.122, 6.986, 19.766], [0.082, 2.606, 21.012], [4.523, 2.235, 16.89], [6.12, 8.143, 21.736], [6.97, 5.982, 22.432], [3.907, 4.315, 20.409], [6.435, 4.38, 20.528], [8.111, 5.332, 17.321], [8.835, 9.516, 22.045], [1.246, 8.352, 21.282], [9.404, 5.641, 15.446], [0.359, 2.419, 18.78], [7.145, 0.622, 18.418], [9.6, 3.931, 18.336], [8.096, 7.616, 21.606], [0.519, 9.992, 18.685], [9.244, 2.664, 22.564], [9.566, 0.984, 16.287], [1.57, 2.74, 22.617], [1.671, 6.166, 22.496], [1.225, 0.749, 21.076], [3.069, 0.863, 16.815], [8.569, 7.352, 18.253], [0.331, 2.661, 12.974], [10.031, 7.329, 16.751], [10.332, 9.845, 20.483], [3.974, 7.785, 20.533], [5.326, 2.642, 18.739], [9.818, 2.252, 14.688], [6.258, 0.052, 22.823], [6.535, 4.288, 18.151], [5.759, 9.641, 19.177], [8.139, 6.814, 14.592], [2.884, 3.441, 17.525], [5.224, 7.952, 18.331], [1.924, 4.174, 15.725], [8.258, 9.536, 18.126], [8.007, 4.308, 21.93], [3.662, 3.152, 14.868], [6.538, 0.933, 20.518], [1.789, 6.593, 18.959], [6.691, 7.638, 17.105], [6.768, 2.747, 22.413], [9.4, 6.041, 21.942], [3.924, 0.935, 20.569], [4.126, 6.023, 22.454], [0.848, 0.84, 17.25], [2.8, 1.131, 22.216], [6.028, 0.808, 16.814], [2.76, 5.812, 16.685], [8.085, 9.39, 15.3], [3.314, 9.626, 15.704], [4.847, 9.094, 14.418], [5.756, 5.885, 14.607], [0.776, 5.496, 14.453], [1.752, 6.982, 13.265], [4.982, 5.87, 18.712], [5.61, 3.995, 16.491]]}, "structure_after_r2SCAN": {"cell_angstrom": [10.5, 10.5, 28.0], "elements": "O O O Si O O O Si Si Si O O O O Si O O O O O O O O O O Si Si O O O Si Si O Si O O Si O O O Si Si Si O Si O O Si O O O O O O O O Si O Si O O Si Si O Si O Si Si O Si O O O Hf O O Hf O O Hf O O O Hf O O Hf Hf Hf O O Hf Hf O O O Hf Hf O O O O O O O Hf O Hf Hf Hf O O O O O O O Hf O O Hf O O Hf O Hf O O O Hf Hf O Hf O O O O O O O O Hf Hf O O Ba In O Ba O In O O", "tags": "100111011010110110000010100110101110001000001010011100100010110000110111221221111112122221112211212222122111121212221111221121111111212112222121111111111", "positions_angstrom": [[8.366, 9.966, 11.685], [8.244, 7.063, 5.177], [1.873, 1.411, 6.996], [4.008, 2.599, 13.335], [3.365, 5.899, 12.56], [2.406, 6.346, 10.178], [1.326, 9.439, 7.266], [6.685, 6.143, 10.691], [10.042, 2.714, 9.641], [7.905, 9.722, 8.473], [7.196, 2.057, 11.952], [9.821, 8.393, 6.456], [7.188, 7.547, 11.349], [2.801, 2.486, 12.305], [4.308, 3.884, 6.386], [1.195, 0.575, 11.577], [5.832, 3.139, 10.037], [9.495, 9.501, 8.802], [7.973, 9.884, 5.262], [5.726, 4.216, 5.662], [7.394, 2.097, 5.53], [3.8, 10.243, 7.491], [8.945, 1.02, 13.463], [7.485, 3.846, 7.579], [7.38, 5.945, 9.259], [7.238, 3.66, 5.966], [0.405, 1.994, 6.746], [0.995, 2.887, 10.337], [7.054, 4.854, 11.639], [1.698, 5.361, 7.733], [4.65, 10.044, 13.015], [2.68, 9.256, 8.113], [3.54, 4.121, 10.442], [1.961, 9.679, 11.272], [9.259, 1.656, 10.594], [7.784, 0.582, 7.592], [1.443, 4.853, 6.202], [3.001, 4.612, 5.691], [5.194, 3.498, 12.682], [8.394, 4.509, 5.188], [8.338, 4.94, 8.437], [3.43, 1.327, 7.386], [1.965, 6.646, 8.672], [0.536, 7.417, 8.729], [7.077, 9.155, 11.19], [4.382, 4.26, 7.99], [9.268, 4.144, 9.505], [0.031, 8.687, 7.858], [7.431, 8.528, 7.434], [2.388, 9.631, 9.69], [4.572, 1.084, 13.582], [5.877, 9.753, 12.048], [0.649, 3.451, 6.109], [0.347, 5.81, 5.399], [6.859, 9.631, 9.668], [4.195, 2.248, 6.299], [9.213, 5.822, 5.714], [9.158, 5.789, 7.341], [6.362, 3.362, 11.56], [9.852, 1.128, 5.866], [3.317, 9.693, 12.199], [1.298, 2.187, 11.791], [8.248, 0.815, 6.038], [3.086, 7.684, 8.053], [8.273, 8.459, 6.019], [10.147, 2.132, 8.141], [3.612, 5.64, 10.991], [4.382, 3.335, 9.323], [3.798, 1.894, 8.858], [8.51, 1.085, 11.916], [1.097, 8.426, 11.772], [5.074, 6.244, 10.576], [9.259, 1.291, 20.369], [5.335, 10.127, 21.07], [9.793, 6.051, 18.92], [4.061, 2.985, 22.268], [5.534, 6.448, 20.758], [3.561, 8.599, 17.229], [9.494, 8.22, 19.906], [3.057, 5.336, 18.443], [2.328, 7.966, 14.875], [1.111, 2.535, 15.479], [0.25, 4.763, 16.652], [2.955, 8.01, 22.014], [8.701, 4.037, 14.79], [1.167, 4.661, 20.575], [5.428, 2.915, 20.727], [7.889, 1.248, 21.906], [0.497, 6.657, 20.557], [1.237, 9.808, 16.114], [7.868, 2.988, 18.013], [1.577, 7.848, 16.796], [2.715, 4.664, 21.877], [3.516, 9.965, 22.463], [9.041, 4.034, 20.156], [7.117, 7.243, 19.587], [0.096, 2.859, 20.834], [4.532, 2.453, 16.738], [6.134, 8.396, 21.559], [6.983, 6.235, 22.255], [3.921, 4.568, 20.232], [6.449, 4.633, 20.35], [8.102, 5.57, 17.148], [8.849, 9.769, 21.868], [1.26, 8.606, 21.105], [9.365, 5.842, 15.281], [0.37, 2.669, 18.627], [7.165, 0.869, 18.249], [9.581, 4.156, 18.174], [8.11, 7.87, 21.429], [0.568, 10.191, 18.521], [9.258, 2.918, 22.387], [9.555, 1.224, 16.229], [1.584, 2.994, 22.44], [1.685, 6.419, 22.318], [1.239, 1.002, 20.899], [3.082, 1.075, 16.687], [8.571, 7.583, 18.1], [0.284, 2.784, 12.858], [10.012, 7.552, 16.56], [10.346, 10.098, 20.306], [3.988, 8.038, 20.356], [5.33, 2.89, 18.572], [9.79, 2.443, 14.604], [6.272, 0.305, 22.645], [6.512, 4.541, 17.967], [5.77, 9.897, 18.994], [8.105, 6.998, 14.418], [2.882, 3.669, 17.37], [5.22, 8.207, 18.168], [1.909, 4.382, 15.585], [8.278, 9.774, 17.992], [8.021, 4.561, 21.753], [3.642, 3.28, 14.755], [6.552, 1.186, 20.341], [1.796, 6.837, 18.788], [6.684, 7.889, 16.94], [6.782, 3.0, 22.236], [9.413, 6.294, 21.765], [3.938, 1.188, 20.392], [4.14, 6.276, 22.276], [0.874, 1.078, 17.124], [2.814, 1.384, 22.038], [6.057, 1.062, 16.64], [2.738, 6.039, 16.514], [8.199, 9.56, 15.196], [3.28, 9.848, 15.544], [4.863, 9.177, 14.356], [5.657, 6.247, 14.548], [0.742, 5.646, 14.292], [1.739, 7.095, 13.147], [4.982, 6.112, 18.515], [5.587, 4.239, 16.32]]}, "run_times": ["melt and quench of 2 cells with the learned potential PET-MAD, 64 runs (153 atoms): 2,117 to 4,718 s each on 4 vCPUs (AMD EPYC, Intel Xeon).", "r²SCAN relaxation, 128 runs (153 atoms): 93 to 873 s each on 16 vCPUs (AMD EPYC, Intel Xeon).", "HSE06 single point, 4 runs (153 atoms): 339 to 853 s each on 16 vCPUs (AMD EPYC, Intel Xeon)."]}